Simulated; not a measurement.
{"formula": "ZrTiIr2Bi2", "space_group": "Pm", "property": "refractive index and optical absorption", "method": {"name": "r²SCAN by independent particles, moved to HSE06's gap, without excitons, local fields, phonons or spin–orbit coupling", "program": "dft", "known_error": "In our tests on 54 crystals with direct gaps over 1.2 eV, it missed the refractive index measured below the gap by 3% on average, while Abbe numbers were about a quarter too high, and absorption near the edge was often only half the measured."}, "notes": ["The onsets share the error of HSE06's gap. In our tests on nine compounds of Pd, Pt or Ir without moments, none an oxide, fluoride or chloride, HSE06 missed the measured gap by 0.3 eV on average, either way."], "caution": "Some of these results are doubtful; see the notes after them.", "values": {"refractive_index_at_long_wavelengths": 4.15, "electronic_permittivity": 17.2, "refractive_index_at_589_nm": 5.35, "refractive_index_at_589_nm_by_polarisation": {"perpendicular to the ab plane": 5.3, "along a": 5.36, "along b": 5.37}, "birefringence_at_long_wavelengths": 0.01, "birefringence_at_589_nm": 0.065, "abbe_number": null, "onset_of_direct_absorption_at_1_per_μm_eV": 1.15, "onset_above_band_gap_eV": 0.05, "onset_of_direct_absorption_at_10_per_μm_eV": 2.01, "direct_absorption_at_589_nm_per_μm": 12, "efficiency_of_an_ideal_solar_cell_0.5_μm_thick_by_direct_absorption_percent": 31.0}, "structure": {"cell": {"a": 8.989, "b": 4.499, "c": 13.483, "beta": 109.46}, "sites": [["Zr", "1a", 0, 0, 0], ["Zr", "1a", 0.2502, 0, 0.501], ["Zr", "1a", 0.5015, 0, 0], ["Zr", "1b", 0.3767, 0.5, 0.2512], ["Ti", "1a", 0.7536, 0, 0.5036], ["Ti", "1b", 0.1247, 0.5, 0.75], ["Ti", "1b", 0.6269, 0.5, 0.75], ["Ti", "1b", 0.8771, 0.5, 0.2538], ["Ir", "1a", 0.0608, 0, 0.6283], ["Ir", "1a", 0.3147, 0, 0.1255], ["Ir", "1a", 0.5683, 0, 0.6267], ["Ir", "1a", 0.8142, 0, 0.1296], ["Ir", "1b", 0.1828, 0.5, 0.3753], ["Ir", "1b", 0.4378, 0.5, 0.8705], ["Ir", "1b", 0.6947, 0.5, 0.3798], ["Ir", "1b", 0.9348, 0.5, 0.8715], ["Bi", "1a", 0.1233, 0, 0.2509], ["Bi", "1a", 0.3757, 0, 0.7486], ["Bi", "1a", 0.6315, 0, 0.2556], ["Bi", "1a", 0.8749, 0, 0.7498], ["Bi", "1b", 0.2494, 0.5, 0.9965], ["Bi", "1b", 0.5049, 0.5, 0.5027], ["Bi", "1b", 0.751, 0.5, 0.0014], ["Bi", "1b", 0.9999, 0.5, 0.5044]], "relaxed_in": "r²SCAN", "starting_structure": "a calculated one from the Open Quantum Materials Database"}, "ground_state": {"method": "r²SCAN", "program": "dft", "energy_above_hull_meV_per_atom": 48, "magnetic_order": "none"}, "notes_on_the_results": {"notes": ["Every transition is moved up by 0.37 eV, which makes the least direct gap 1.10 eV, as in HSE06. That is also its band gap.", "The transition across r²SCAN's least direct gap, at Γ, is allowed: its Kane energy 2|p|²/m is 4.75 eV, as a mean over polarisations. That is summed over the 3 transitions within about 0.03 eV of the lowest.", "The polarisations' onsets lie close together: their spread, from where one reaches 1 per μm to where all do, is 0.01 eV.", "Up to 8 eV, the mean ε₂, smoothed by 0.1 eV, has peaks of 28 at 3.0 eV, 20 at 4.6 eV and 15 at 5.9 eV.", "Light of 589 nm lies above the direct gap, so the index there is the real part of a complex one, which we haven't tested and which can change fast with the wavelength. The mean index rises by 0.4194 from 656 to 486 nm, for an Abbe number of 10.4, which doesn't count, since the crystal absorbs at or near those wavelengths.", "Sunlight (AM1.5G) offers 44.2 mA/cm² above the band gap of 1.10 eV, of which a film 500 nm thick on a mirror, with no reflection at its front, absorbs 41.7. With only the radiative loss of a perfect absorber with that gap, a film's efficiency would be 31.0%.", "Spin–orbit coupling, which is left out, narrows the least direct gap by 0.09 eV, and may move the onsets by as much.", "The remaining notes are on the crystal's structure and ground state.", "The ground state's band edges weren't searched for again with spin–orbit coupling, so its gap with that may be too wide.", "Spin–orbit coupling narrows the gap in r²SCAN little, if at all. In our tests on such compounds of Pb, Bi or Po, that gap was typically 20 to 30% narrower than HSE06's, which may itself be too wide."]}, "run_times": {"this_property": ["HSE06 single point with band energies (24 atoms, 30 k-points, bands at 5 k-points): 2.4 min on 32 vCPUs (Intel Xeon).", "r²SCAN single point with independent-particle optics (24 atoms, 80 k-points, 353 bands, k·p interpolation between the k-points): 3.4 min on 16 vCPUs (Intel Xeon).", "r²SCAN single point with independent-particle optics (24 atoms, 80 k-points, 1 k-point for the optics, 115 empty bands): 3.2 min on 16 vCPUs (Intel Xeon).", "Together these used 3.0 vCPU-hours."]}}